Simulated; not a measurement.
{"formula": "Ru3RhGa4", "space_group": "Pmmm", "property": "relaxed structure and formation energy", "method": {"name": "r²SCAN", "program": "dft", "known_error": "On alloys and other crystals with few anions or none in our tests, it missed measured formation enthalpies by 0.05 eV per atom and volumes by 1.5% on average. Its competing phases and elements may have used any of our builds. Put on one zero, their energies agreed within 0.13 meV per atom in nine of ten, but about one magnetic run in fifty ended in another state."}, "notes": ["A learned potential took the relaxation's first steps, and DFT finished it. No distortion of lower symmetry was looked for, except any that an order of spins or orbitals brings, so the crystal may be unstable against one.", "The hull is built from a list of measured and predicted phases of these elements, in the same method. Most of those were relaxed by a learned potential and then loosely by DFT, which in a few left the potential's cell as it was.", "In our tests the cohesive energies of 22 transition metals missed by 0.4 eV per atom on average, and a compound carries its elements' errors in proportion.", "The states at the Fermi level are averaged over about 0.1 eV.", "A label such as Ru1 counts that element's sites, in the structure's order.", "The formation energy is relative to hcp Ru, fcc Rh and α-Ga.", "Our list of phases has no other structure of this formula, so none was compared."], "structure": {"cell": {"a": 2.994, "b": 4.243, "c": 8.483}, "sites": [["Ru", "1a", 0, 0, 0], ["Ru", "2r", 0, 0.5, 0.2522], ["Rh", "1c", 0, 0, 0.5], ["Ga", "1f", 0.5, 0.5, 0], ["Ga", "1h", 0.5, 0.5, 0.5], ["Ga", "2s", 0.5, 0, 0.2475]], "relaxed_in": "r²SCAN", "before_relaxation": {"source": "a calculated one from the Alexandria database", "space_group": "Pmmm", "cell": {"a": 3.029, "b": 4.285, "c": 8.569}, "sites": [["Ru", "1a", 0, 0, 0], ["Ru", "2r", 0, 0.5, 0.2521], ["Rh", "1c", 0, 0, 0.5], ["Ga", "1f", 0.5, 0.5, 0], ["Ga", "1h", 0.5, 0.5, 0.5], ["Ga", "2s", 0.5, 0, 0.2477]]}}, "values": {"formation_energy_eV_per_atom": -0.45, "energy_above_hull_meV_per_atom": 3, "cohesive_energy_eV_per_atom": 4.91, "band_gap_eV": 0.0, "states_at_fermi_level_per_eV_per_atom": 0.73, "unenhanced_sommerfeld_coefficient_mJ_per_K2_per_mol_of_atoms": 1.71, "density_g_per_cm3": 10.56, "volume_Å3_per_atom": 13.47, "magnetic_order": "none", "list_of_orders": [{"order": "parallel spins (0.2 μB on Ru)", "energy_meV_per_magnetic_atom": -0.9}, {"order": "parallel spins (0.1 μB on Ru)", "energy_meV_per_magnetic_atom": -0.6}, {"order": "no moments", "energy_meV_per_magnetic_atom": 0}], "dimensions_of_bonding": 3, "is_polar": false, "nearest_neighbours_Å": {"Ru–Ga": 2.58, "Rh–Ga": 2.6}, "neighbours": {"Ru1": "8 Ga (4 at 2.58 and 4 at 2.60 Å) and 6 Ru (2 at 2.99 and 4 at 3.01 Å)", "Ru2": "8 Ga (2 at 2.58, 4 at 2.60 and 2 at 2.61 Å), 2 Rh at 2.99 Å and 4 Ru (2 at 2.99 and 2 at 3.01 Å)", "Rh": "8 Ga (4 at 2.60 and 4 at 2.61 Å), 4 Ru at 2.99 Å and 2 Rh at 2.99 Å", "Ga1": "8 Ru (4 at 2.60 and 4 at 2.61 Å) and 6 Ga at 2.99 Å", "Ga2": "4 Ru at 2.58 Å, 4 Rh at 2.60 Å and 6 Ga (2 at 2.99 and 4 at 3.01 Å)", "Ga3": "6 Ru (2 at 2.58 and 4 at 2.60 Å), 2 Rh at 2.61 Å and 6 Ga (4 at 2.99 and 2 at 3.01 Å)"}, "lowest_mixture_of_other_formulas": [{"formula": "RuRhGa2", "space_group": "Fm-3m", "share_of_atoms": 0.5, "formation_energy_eV_per_atom": -0.578, "structure_is_from": "the Materials Project"}, {"formula": "RuGa2", "space_group": "Fddd", "share_of_atoms": 0.375, "formation_energy_eV_per_atom": -0.439, "structure_is_from": "the Materials Project"}, {"formula": "Ru", "share_of_atoms": 0.125}], "energy_above_that_mixture_meV_per_atom": 3}, "notes_on_the_results": {"notes": ["The relaxed crystal is itself among the listed phases, one from Alexandria.", "No state is clearly lower than this one, of those found from ten collinear starts. The list's distances and energies, per Ru, are from rougher runs with fewer k-points, on the structure relaxed from parallel spins. With the two compared states relaxed and with the full k-points, the lowest of them lies 0.6 meV per Ru below this state, which is too little to count."]}, "run_times": {"relaxation_and_ground_state": ["The learned potential PET-MAD, first guess at the structure, which DFT may not use (8 atoms): 13 s on 4 vCPUs (AMD EPYC).", "r²SCAN single point, 12 runs (8 atoms): from 9 s (288 k-points, light settings) to 33 s (288 k-points, spin-polarised, light settings) on 4 vCPUs (AMD EPYC), summing to 3.3 min.", "r²SCAN single point, 6 runs (16 atoms, spin-polarised): from 11 s (144 k-points, light settings) to 30 s (189 k-points, light settings) on 16 vCPUs (AMD EPYC), summing to 1.8 min.", "r²SCAN relaxation (8 atoms, 324 k-points, 6 steps): 9 s on 16 vCPUs (AMD EPYC).", "r²SCAN single point with band energies (8 atoms, 420 k-points, bands at 342 k-points): 8 s on 16 vCPUs (AMD EPYC).", "Together these used 48 vCPU-minutes."]}}